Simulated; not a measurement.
{"formula": "CaH4C4O6", "space_group": "C222_1", "property": "piezoelectric response", "method": {"name": "r²SCAN, from the Berry phases and stresses of strained cells, the Born charges and the vibrations at Γ, at 0 K", "program": "dft", "known_error": "In our tests of r²SCAN on three crystals like wurtzite, d₃₃ was 2 to 20% from the measured one, and a soft crystal's coefficients, or those whose electrons' and atoms' parts largely cancel, can be much further off."}, "notes": ["The H nuclei's zero-point motion is left out, and can change the response greatly where a hydrogen bond is short or a group of atoms turns easily.", "The coefficients are the independent ones of one domain, in Voigt's notation, with x along a and y in the plane of a and b. e is for a held strain, and d for a free crystal. Both change sign in the inverted crystal.", "The remaining notes are on the crystal's structure and ground state.", "The gap in r²SCAN is typically 20 to 30% too narrow, by our tests."], "caution": "Some of these results are doubtful; see the notes after them.", "structure": {"cell": {"a": 7.64, "b": 9.894, "c": 7.206}, "sites": [["Ca", "4b", 0, 0.0883, 0.25], ["H", "8c", -0.0043, 0.3828, 0.5421], ["H", "8c", 0.1597, 0.4502, 0.2614], ["C", "8c", 0.0681, 0.3623, 0.6702], ["C", "8c", 0.1571, 0.2253, 0.6462], ["O", "8c", 0.0679, 0.1323, 0.5738], ["O", "8c", 0.1873, 0.2856, 0.2021], ["O", "8c", 0.2002, 0.4588, 0.7019]], "relaxed_in": "r²SCAN", "starting_structure": "a measured one from the Crystallography Open Database"}, "values": {"largest_longitudinal_e_C_per_m2": 0.01, "largest_longitudinal_d_pC_per_N": 0.7, "largest_shear_d_pC_per_N": 10.1, "size_of_hydrostatic_d_pC_per_N": 0.0, "largest_longitudinal_g_mV_m_per_N": 15.2, "largest_thickness_coupling_k2_percent": 0.0, "largest_shear_thickness_coupling_k2_percent": 0.6, "largest_clamped_film_e31f_C_per_m2": 0.12, "largest_harvesting_figure_GPa": 0.28, "e_C_per_m2": {"e14": 0.03, "e25": 0.12, "e36": -0.11}, "d_pC_per_N": null, "elastic_constants_GPa": {"C11": 126, "C12": 21.5, "C13": 37.1, "C22": 140, "C23": 32.4, "C33": 65.7, "C44": 27.6, "C55": 11.6, "C66": 15.3}}, "ground_state": {"method": "r²SCAN", "program": "dft", "energy_above_hull_meV_per_atom": 137, "magnetic_order": "none"}, "notes_on_the_results": {"notes": ["Strain coefficients, for a free crystal, as calculated but too unsure to count: d₁₄ = 1.0, d₂₅ = 10.1 and d₃₆ = −7.2 pC/N.", "The longitudinal e is largest in size along (x, y, z) = (0.58, 0.58, 0.58), at +0.01 C/m². Of that, +0.07 comes from the electrons with the atoms held, and −0.06 from the atoms' shifts, to which the vibration at 58 cm⁻¹ (55% O, 26% C and 17% Ca, by kinetic energy) gives −0.05.", "A plate's most nearly longitudinal thickness vibration has a coupling k² of under 0.1%, however the plate is cut. A shear thickness vibration's k² is up to 0.6%, with the normal along (x, y, z) = (0.79, 0.62, 0.00). Its motion is along (x, y, z) = (0.00, 0.00, 1.00), with an e of 0.07 C/m² in size and a stiffness at zero field of 17.7 GPa. The static permittivity along that normal is 5.4.", "In a film that its substrate holds in the plane, the transverse coefficient e₃₁,f, which is the charge on its faces for a stretch in the plane, is up to 0.12 C/m² in size, with the film's normal along (x, y, z) = (0.17, 0.85, 0.50). With that normal, e₃₁,f is −0.12 C/m² for a stretch along (x, y, z) = (0.71, 0.25, −0.66), against +0.11 for one across that. Of the −0.12, −0.01 comes from the electrons with the atoms held, and −0.11 from the atoms' shifts, to which the vibration at 111 cm⁻¹ (82% O and 13% C, by kinetic energy) gives −0.16. The harvesting figure e₃₁,f²/ε is up to 0.28 GPa, with the normal along (x, y, z) = (0.17, 0.81, 0.55), where the film's relative permittivity is 5.6.", "The strain coefficients d are too unsure to count one by one, since together they would change by more than a quarter with C₁₁, C₂₂, … C₆₆ each 1 GPa stiffer and the vibrations stiffer by their likely error. Most of that change comes from the vibrations, the lowest of which is at 58 cm⁻¹. The largest longitudinal d is less sensitive, and is 0.7 pC/N in size, with the field along (x, y, z) = (0.58, 0.58, 0.58). A plate's largest voltage coefficient g is less sensitive, and is 15.2 mV m/N in size, with the field along (x, y, z) = (0.58, 0.58, 0.58). The largest shear coefficient is less sensitive, and is 10.1 pC/N in size, with the field along b. The crystal isn't polar, so an equal pressure on all sides gives no polarisation.", "The electrons' and the atoms' parts largely cancel, so e and the figures that follow from it are rough."]}, "run_times": {"this_property": ["r²SCAN DFPT Γ-point phonons, permittivity and Born charges with their ground state (30 atoms, 36 k-points, further k-points of its own for the field's response): 97 s on 16 vCPUs (Intel Xeon).", "r²SCAN single point with Berry-phase polarisation, 7 runs (30 atoms, 4×4×4 k-mesh): 30 to 54 s each on 4 vCPUs (Intel Xeon), summing to 5.1 min.", "Together these used 46 vCPU-minutes."]}}